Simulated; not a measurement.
{"formula": "Na2Cu3(SeO3)4·4H2O", "space_group": "P2_1/c", "property": "band gap", "method": {"name": "HSE06, without phonons or spin–orbit coupling", "program": "dft", "known_error": "In our tests on nine magnetic oxides of copper, HSE06's gap was always wider than the measured one, by 1.4 eV on average."}, "notes": ["Whether the gap is direct is judged in the zone of the magnetic cell, which is twice as large as the crystal's primitive cell and folds its bands.", "Excitations within a partly filled d shell can absorb light far below this gap.", "The remaining notes are on the crystal's structure and ground state.", "r²SCAN can choose the wrong magnetic order, or give one to a crystal that really has none."], "structure": {"cell": {"a": 5.212, "b": 8.943, "c": 15.798, "beta": 92.56}, "sites": [["Na", "4e", 0.2593, 0.1407, 0.5405], ["Cu", "2a", 0, 0, 0], ["Cu", "4e", 0.2963, 0.0691, 0.3292], ["H", "4e", 0.2014, 0.0732, 0.138], ["H", "4e", 0.2739, 0.7202, 0.908], ["H", "4e", 0.3835, 0.7556, 0.8197], ["H", "4e", 0.4422, 0.0258, 0.0875], ["Se", "4e", 0.2035, 0.7158, 0.0976], ["Se", "4e", 0.2127, 0.0427, 0.7736], ["O", "4e", 0.0092, 0.0687, 0.4052], ["O", "4e", 0.0701, 0.0575, 0.2281], ["O", "4e", 0.1275, 0.7063, 0.5001], ["O", "4e", 0.2725, 0.0584, 0.8784], ["O", "4e", 0.2733, 0.0764, 0.0802], ["O", "4e", 0.3699, 0.6762, 0.8622], ["O", "4e", 0.4199, 0.5988, 0.2467], ["O", "4e", 0.4711, 0.6186, 0.073]], "relaxed_in": "r²SCAN", "starting_structure": "a measured one from the Crystallography Open Database"}, "values": {"band_gap_eV": 4.09, "gap_type": "indirect, but nearly direct", "least_direct_gap_eV": 4.11, "sizes_of_the_largest_moments_within_atomic_spheres_μB": {"Cu": 0.78}}, "ground_state": {"method": "r²SCAN", "program": "dft", "energy_above_hull_meV_per_atom": 0, "band_gap_eV": 1.68, "magnetic_order": "antiferromagnetic"}, "run_times": {"this_property": ["HSE06 single point with band energies (132 atoms, 3 k-points, bands at 2 k-points, spin-polarised): 2.6 min on 32 vCPUs (AMD EPYC)."]}}